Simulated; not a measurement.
{"formula": "BiCu2Cl6", "space_group": "C2", "property": "electric field gradients and quadrupole couplings", "method": {"name": "r²SCAN+U+rVV10 (U = 3 eV on Cu)", "program": "dft", "known_error": "In our tests on 74 crystals, none a known magnet or with a U, 83 quadrupole couplings lay typically 10% from the measured ones, but small ones can be far off, and in four salts with nearly degenerate d orbitals Fe's Mössbauer splittings were mostly 1.6 to 3 times too large."}, "notes": ["The gradients are for atoms at rest. Vzz is the tensor's principal value of largest size. A coupling is the size of eQVzz/h, for the isotope's tabulated quadrupole moment Q (Stone, IAEA, INDC(NDS)-0833, 2021, and for Bi arXiv:2503.19488). A site's number counts its element's sites in the structure's order. The gradients are calculated with harder PAW data than usual, which can change the gradients at elements other than Bi by about a tenth.", "Spin–orbit coupling is left out, which can move the gradients at and beside Bi. In our tests it moved some heavy elements' by next to nothing, and Bi's in Bi₂Se₃ by over half.", "The gradients are those of the magnetic state, whose order, uneven filling of the orbitals or slight distortion can give a site a gradient or an asymmetry that the structure's symmetry forbids. Where it makes a site's atoms differ, the largest is given. An NQR line leaves out the hyperfine field of that order, which would split it.", "The remaining notes are on the crystal's structure and ground state.", "In our tests on five chlorides and bromides, the gap in r²SCAN with a U was up to 1.5 eV too narrow.", "r²SCAN+U+rVV10 can choose the wrong magnetic order, or give one to a crystal that really has none.", "Where Cu is beyond divalent, the gap and the moments can be false: r²SCAN with a U gave both to LaCuO₃, whose films are paramagnetic metals (Wang et al., arXiv:2504.07369, 2025).", "With a U, an order of the d orbitals can distort a crystal far more than it really does."], "caution": "Some of these results are doubtful; see the notes after them.", "values": {"sites": {"Bi1": {"Vzz_1e21_V_per_m2": 2.62, "asymmetry": 0.22, "Vzz_axis": "at 80° to its shortest bond (to Cl)", "isotope": "209Bi", "quadrupole_coupling_size_MHz": 26.8, "highest_NQR_line_MHz": 4.45}, "Bi2": {"Vzz_1e21_V_per_m2": 5.58, "asymmetry": 0.55, "Vzz_axis": "towards a neighbouring Cl", "isotope": "209Bi", "quadrupole_coupling_size_MHz": 56.9, "highest_NQR_line_MHz": 9.25}, "Cu1": {"Vzz_1e21_V_per_m2": -3.71, "asymmetry": 0.83, "isotope": "63Cu", "quadrupole_coupling_size_MHz": 19.7, "highest_NQR_line_MHz": 10.9}, "Cu2": {"Vzz_1e21_V_per_m2": -4.52, "asymmetry": 0.35, "isotope": "63Cu", "quadrupole_coupling_size_MHz": 24.1, "highest_NQR_line_MHz": 12.3}, "Cl1": {"Vzz_1e21_V_per_m2": 12.5, "asymmetry": 0.84, "isotope": "35Cl", "quadrupole_coupling_size_MHz": 24.6, "highest_NQR_line_MHz": 13.7}, "Cl2": {"Vzz_1e21_V_per_m2": -10.0, "asymmetry": 0.27, "isotope": "35Cl", "quadrupole_coupling_size_MHz": 19.8, "highest_NQR_line_MHz": 10.0}, "Cl3": {"Vzz_1e21_V_per_m2": -12.0, "asymmetry": 0.92, "isotope": "35Cl", "quadrupole_coupling_size_MHz": 23.7, "highest_NQR_line_MHz": 13.4}, "Cl4": {"Vzz_1e21_V_per_m2": -9.05, "asymmetry": 0.41, "isotope": "35Cl", "quadrupole_coupling_size_MHz": 17.9, "highest_NQR_line_MHz": 9.19}, "Cl5": {"Vzz_1e21_V_per_m2": 12.1, "asymmetry": 0.99, "isotope": "35Cl", "quadrupole_coupling_size_MHz": 23.9, "highest_NQR_line_MHz": 13.8}, "Cl6": {"Vzz_1e21_V_per_m2": -14.2, "asymmetry": 0.57, "isotope": "35Cl", "quadrupole_coupling_size_MHz": 28.1, "highest_NQR_line_MHz": 14.8}}}, "structure": {"cell": {"a": 12.335, "b": 11.516, "c": 6.357, "beta": 101.41}, "sites": [["Bi", "2a", 0, 0, 0], ["Bi", "2b", 0, 0.2285, 0.5], ["Cu", "4c", 0.14, 0.6749, 0.9901], ["Cu", "4c", 0.1477, 0.5531, 0.5636], ["Cl", "4c", 0.1188, 0.698, 0.3327], ["Cl", "4c", 0.127, 0.186, 0.8962], ["Cl", "4c", 0.1299, 0.8508, 0.8452], ["Cl", "4c", 0.1313, 0.042, 0.3908], ["Cl", "4c", 0.1316, 0.3818, 0.3755], ["Cl", "4c", 0.1345, 0.4967, 0.8836]], "relaxed_in": "r²SCAN+U+rVV10 (U = 3 eV on Cu)", "starting_structure": "a calculated one from the Alexandria database"}, "ground_state": {"method": "r²SCAN+U+rVV10", "program": "dft", "energy_above_hull_meV_per_atom": 56, "magnetic_order": "ferromagnetic", "kind_of_order_is_decided_in_this_method": false}, "notes_on_the_results": {"notes": ["By Löwdin's projections, Bi1's p orbital along the axis of Vzz holds 0.60 electrons, and the two across it 0.61 each on average; Bi2's p orbital along the axis of Vzz holds 0.60 electrons, and the two across it 0.61 each on average. These counts move charge from anions to cations, so they compare only between sites with like neighbours, and to about 0.03 electron. In our tests an imbalance of under 0.2 electron followed the gradient poorly.", "Where the asymmetry is near 1, Vzz's sign and axis say little.", "The remaining notes are on the crystal's structure and ground state.", "The crystal's relaxation began in space group C2/c with 18 atoms in the primitive cell, and didn't keep that symmetry.", "The magnetic order is undecided, since the lowest states are too close to rank with confidence.", "The gap depends on the order: in r²SCAN+U+rVV10 and on the same k-points, another state, with opposed spins and no net moment, has a gap that is 0.09 eV wider.", "The electrons with a U may settle in several states, and this is the lowest that a search found in this cell."]}, "run_times": {"this_property": ["r²SCAN+U+rVV10 single point with electric field gradients (36 atoms, 120 k-points, spin-polarised, 800 eV cutoff): 19 min on 32 vCPUs (Intel Xeon).", "r²SCAN+U+rVV10 single point (36 atoms, 120 k-points, spin-polarised): 10 min on 16 vCPUs (Intel Xeon).", "Together these used 13 vCPU-hours."]}}